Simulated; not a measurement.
{"formula": "Ba3LaTi2O9", "space_group": "P-3m1", "property": "plasma frequency and Fermi velocity", "method": {"name": "r²SCAN", "program": "The DFT code and BoltzTraP2 26.3.1", "known_error": "In our tests on 28 metals, its plasma frequencies missed the measured ones by 13% in the median and were mostly too high, most of all in the magnets Fe and FeSn, at 1.7 and 2.6 times the measured."}, "notes": ["BoltzTraP2 interpolated the bands from 724 irreducible k-points. The sums over the Fermi surface are at 300 K, without spin–orbit coupling. The plasma frequency is Drude's, unscreened. All electrons are taken to have one mean free path λ, which isn't calculated. Correlations that make electrons heavier are left out.", "These are the figures of the magnetic order that is given, and can change much with that order.", "The remaining notes are on the crystal's structure and ground state.", "r²SCAN can give a metal moments that are too large, or that the real one lacks, and can choose the wrong order."], "caution": "The crystal's structure or ground state is in some doubt; see the notes after the results.", "values": {"plasma_frequency_eV": 1.12, "rms_fermi_velocity_1e5_m_per_s": 1.45, "resistivity_times_mean_free_path_1e-16_ohm_m2": 59.2, "lowest_plasma_frequency_eV": 0.24, "highest_plasma_frequency_eV": 1.36, "resistivity_times_mean_free_path_along_best_axis_1e-16_ohm_m2": 40.2, "resistivity_times_mean_free_path_along_worst_axis_1e-16_ohm_m2": null, "spin_polarisation_of_current_percent": -100}, "structure": {"cell": {"a": 5.895, "c": 7.529}, "sites": [["Ba", "1a", 0, 0, 0], ["Ba", "2d", "1/3", "2/3", 0.293], ["La", "1b", 0, 0, 0.5], ["Ti", "2d", "1/3", "2/3", 0.83], ["O", "3e", 0.5, 0, 0], ["O", "6i", 0.1777, 0.8223, 0.6993]], "relaxed_in": "r²SCAN", "starting_structure": "a calculated one from the Alexandria database"}, "ground_state": {"method": "r²SCAN", "program": "dft", "energy_above_hull_meV_per_atom": 94, "magnetic_order": "ferromagnetic", "kind_of_order_is_decided_in_this_method": false}, "notes_on_the_results": {"notes": ["The plasma frequency is 1.36 eV in the ab plane and 0.24 along c, with a root mean square of 1.12.", "The resistivity times λ is 40.2 × 10⁻¹⁶ Ω m² in the ab plane and 1000 along c, with a harmonic mean of 59.2. A product of over 999 isn't given as a value, since it is only rough, and the k-mesh's noise can make it far too low.", "The mean plasma frequency is 0.00 eV for the majority spin and 1.12 eV for the minority spin, which add in squares. In these sums the two spins have 0.00 and 0.35 states per eV and atom. With one relaxation time, the current's spin polarisation is 100%, in favour of the minority spin.", "The remaining notes are on the crystal's structure and ground state.", "The magnetic order is undecided, since the lowest states are too close to rank with confidence.", "The ground state's Fermi level lies about 0.2 eV below a gap of about 3.0 eV, with 1 hole between them for every 15 atoms. The crystal's carriers and moments are those of holes in its anions' p bands. A functional without exact exchange spreads such holes too far, and so can a hybrid on the same symmetric structure. A real crystal would probably trap them, on single anions or in bonds between two, and not be a magnetic metal."]}, "run_times": {"this_property": ["r²SCAN single point with band energies, 8 runs (15 atoms, 486 k-points, spin-polarised): from 23 s (bands at 101 k-points) to 72 s (bands at 290 k-points) on 16 vCPUs, summing to 5.6 min.", "BoltzTraP2, band interpolation and Boltzmann transport, 4 runs (15 atoms, 12 bands): from 7 s (50 irreducible k-points) to 13 s (724 irreducible k-points) on 4 vCPUs (AMD EPYC), summing to 36 s.", "Together these used 91 vCPU-minutes."]}}